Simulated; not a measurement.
{"formula": "C7H10FO7PS", "space_group": "P-1", "property": "relaxed structure and formation energy", "method": {"name": "r²SCAN+rVV10", "program": "dft", "known_error": "On molecular and organic crystals with hydrogen in our tests, none with a Hubbard U, it put 14 formation energies 0.1 eV per atom below their measured enthalpies, and made volumes 5% too small, on average. Its competing phases and elements may have used any of our builds. Put on one zero, their energies agreed within 0.13 meV per atom in nine of ten, but about one magnetic run in fifty ended in another state."}, "notes": ["The hull is built from a list of measured and predicted phases of these elements, in the same method. Most of those were relaxed by a learned potential and then loosely by DFT, which in a few left the potential's cell as it was.", "The formation energy leaves out zero-point energy, which matters with so much hydrogen.", "The cohesive energy is relative to free atoms, and not to free molecules.", "An organic compound can lie far above the hull and still keep, since its bonds change only over high barriers.", "The groups are judged by their atoms' distances, and leave out bonds to metals.", "A label such as C1 counts that element's sites, in the structure's order.", "Our list of phases has no other structure of this formula, so none was compared.", "In a crystal of molecules, the gap in r²SCAN+rVV10 was typically 35 to 45% narrower than by G₀W₀ in our tests."], "structure": {"cell": {"a": 7.805, "b": 8.429, "c": 8.848, "alpha": 96.19, "beta": 105.75, "gamma": 110.44}, "sites": [["C", "2i", 0.0021, 0.3665, 0.1571], ["C", "2i", 0.0564, 0.5332, 0.2503], ["C", "2i", 0.081, 0.3988, 0.7437], ["C", "2i", 0.1437, 0.2845, 0.1493], ["C", "2i", 0.1944, 0.7305, 0.9256], ["C", "2i", 0.2761, 0.496, 0.8265], ["C", "2i", 0.3282, 0.6613, 0.9132], ["H", "2i", 0.0368, 0.27, 0.673], ["H", "2i", 0.1086, 0.212, 0.027], ["H", "2i", 0.2173, 1.0057, 0.7394], ["H", "2i", 0.2442, 0.8604, 0.9979], ["H", "2i", 0.261, 0.3576, 0.479], ["H", "2i", 0.2931, 0.379, 0.1864], ["H", "2i", 0.2967, 0.9727, 0.3249], ["H", "2i", 0.3255, 0.9288, 0.617], ["H", "2i", 0.3845, 0.4453, 0.8205], ["H", "2i", 0.4358, 0.1274, 0.7224], ["P", "2i", 0.1308, 0.1317, 0.2763], ["O", "2i", 0.065, 0.0149, 0.7732], ["O", "2i", 0.1813, 0.2304, 0.4532], ["O", "2i", 0.2892, 0.0635, 0.2628], ["O", "2i", 0.3035, 0.8314, 0.4374], ["O", "2i", 0.3491, 0.5721, 0.5004], ["O", "2i", 0.3502, 0.006, 0.7203], ["O", "2i", 0.421, 0.6794, 0.2699], ["S", "2i", 0.2993, 0.6598, 0.3727], ["F", "2i", 0.4826, 0.2403, 0.0111]], "relaxed_in": "r²SCAN+rVV10", "before_relaxation": {"source": "a measured one from the Crystallography Open Database", "space_group": "P-1", "cell": {"a": 7.917, "b": 8.486, "c": 9.247, "alpha": 97.37, "beta": 104.84, "gamma": 110}, "sites": [["C", "2i", 0.002, 0.367, 0.1589], ["C", "2i", 0.0529, 0.5336, 0.249], ["C", "2i", 0.084, 0.4009, 0.7459], ["C", "2i", 0.1419, 0.2835, 0.1538], ["C", "2i", 0.1902, 0.7284, 0.9223], ["C", "2i", 0.2738, 0.4981, 0.8262], ["C", "2i", 0.3215, 0.6598, 0.911], ["H", "2i", 0.052, 0.296, 0.688], ["H", "2i", 0.114, 0.221, 0.059], ["H", "2i", 0.174, 0.997, 0.736], ["H", "2i", 0.227, 0.841, 0.978], ["H", "2i", 0.251, 0.342, 0.466], ["H", "2i", 0.278, 0.361, 0.185], ["H", "2i", 0.292, 0.993, 0.316], ["H", "2i", 0.322, 0.943, 0.623], ["H", "2i", 0.364, 0.456, 0.823], ["H", "2i", 0.414, 0.109, 0.722], ["P", "2i", 0.1304, 0.1371, 0.2768], ["O", "2i", 0.0606, 0.008, 0.77], ["O", "2i", 0.1785, 0.2368, 0.4439], ["O", "2i", 0.2823, 0.0656, 0.2625], ["O", "2i", 0.293, 0.8305, 0.4283], ["O", "2i", 0.3389, 0.5756, 0.4859], ["O", "2i", 0.3397, 0.0051, 0.7102], ["O", "2i", 0.4095, 0.6784, 0.267], ["S", "2i", 0.2912, 0.6615, 0.3655], ["F", "2i", 0.4924, 0.2412, 0.0121]]}}, "values": {"formation_energy_eV_per_atom": -0.791, "energy_above_hull_meV_per_atom": 188, "cohesive_energy_eV_per_atom": 4.67, "band_gap_eV": 4.6, "gap_is_direct": true, "least_direct_gap_eV": 4.6, "density_g_per_cm3": 1.87, "volume_Å3_per_atom": 9.47, "magnetic_order": "none", "covalent_groups_of_non_metals_per_formula_unit": {"C7H7FO6PS": 1, "H3O": 1}, "dimensions_of_bonding": 0, "is_polar": false, "nearest_neighbours_Å": {"H–O": 0.99, "C–H": 1.08, "C–F": 1.34, "C–C": 1.38, "O–S": 1.46, "P–O": 1.5}, "neighbours": {"C1": "3 C (1 at 1.39, 1 at 1.41 and 1 at 1.51 Å)", "C2": "2 C at 1.39 and 1.41 Å (121° apart) and 1 S at 1.77 Å", "C3, C5 and C6": "1 H at 1.08 Å and 2 C at 1.38 to 1.39 Å (C–C–C 118 to 121°)", "C4": "2 H at 1.09 Å (107° apart), 1 C at 1.51 Å and 1 P at 1.79 Å (C–C–P 110°)", "C7": "1 F at 1.34 Å and 2 C at 1.38 Å", "H1, H2, H4, H6 and H9": "1 C at 1.08 to 1.09 Å", "H3": "2 O at 1.09 and 1.33 Å (175° apart)", "H5, H7, H8 and H10": "1 O at 0.99 to 1.00 Å, facing 1 O at 1.60 to 1.66 Å (O–H···O 168 to 178°)", "P": "3 O (1 at 1.50, 1 at 1.56 and 1 at 1.57 Å) and 1 C at 1.79 Å", "O1": "1 H at 1.33 Å and 1 P at 1.50 Å", "O2 and O3": "1 H at 1.00 Å and 1 P at 1.56 to 1.57 Å", "O4, O5 and O7": "1 S at 1.46 to 1.48 Å", "O6": "3 H (1 at 0.99, 1 at 1.00 and 1 at 1.09 Å)", "S": "3 O (1 at 1.46, 1 at 1.47 and 1 at 1.48 Å) and 1 C at 1.77 Å", "F": "1 C at 1.34 Å"}, "lowest_mixture_of_other_formulas": [{"formula": "(H3PO4)2·H2O", "space_group": "P2_1/c", "share_of_atoms": 0.352, "formation_energy_eV_per_atom": -1.559, "structure_is_from": "the Materials Project"}, {"formula": "C", "share_of_atoms": 0.259}, {"formula": "(H3O)F", "space_group": "Pnma", "share_of_atoms": 0.185, "formation_energy_eV_per_atom": -1.363, "structure_is_from": "the Materials Project"}, {"formula": "H2O", "space_group": "R-3", "share_of_atoms": 0.167, "formation_energy_eV_per_atom": -1.067, "structure_is_from": "the Materials Project"}, {"formula": "S", "share_of_atoms": 0.037}], "energy_above_that_mixture_meV_per_atom": 188}, "measured": ["Measured at 296 K: a = 7.917 Å, b = 8.486 Å, c = 9.247 Å, α = 97.37°, β = 104.84° and γ = 110.00° (Adani et al., Acta Crystallographica C, 2000; COD 2010808). The relaxed volume is 6.7% smaller. In the measured cell, the relaxed fractional coordinates put every atom but H within 0.15 Å of its measured place, and every H within 0.32 Å. A measured place of H is often rough, above all where it was found with X-rays, which hardly see H and put it too near the atom that it is bonded to."], "notes_on_the_results": {"notes": ["DFT reaches this structure both by itself and after a learned potential has taken the relaxation's first steps. No distortion of lower symmetry was looked for, except any that an order of spins or orbitals brings, so the crystal may be unstable against one.", "Its volume ends 7% smaller than in the measured structure from which it began. The calculation leaves out thermal and zero-point expansion.", "The strongest bonds, judged by their lengths, form separate C₇H₁₀PO₇SF groups, and the shortest contact between those is H–O at 1.60 Å. Between atoms other than H it is O–O at 2.61 Å.", "The formation energy is relative to graphite, H₂ molecules, black P (measured enthalpies usually start from red P or else from white P, which lies higher), O₂ molecules, orthorhombic S₈ and F₂ molecules.", "No moments survive from a start with parallel spins.", "The band gap is direct, at the zone-boundary point k = (0.5, 0, 0). The valence bands are as high at a point near k = (−0.3, 0.03, 0.04), to within 0.01 eV. Here k is in the reciprocal axes of the conventional cell."]}, "run_times": {"relaxation_and_ground_state": ["The learned potential PET-MAD, first guess at the structure, which DFT may not use (54 atoms): 43 s on 4 vCPUs (AMD EPYC).", "r²SCAN+rVV10 single point, 2 runs (54 atoms, 3×3×3 k-mesh, spin-polarised): 15 to 17 s each on 16 vCPUs (AMD EPYC).", "r²SCAN+rVV10 relaxation, 5 runs (54 atoms): from 13 s (3×3×3 k-mesh, 2 steps) to 2.2 min (3×3×3 k-mesh, 16 steps) on 16 vCPUs, summing to 3.2 min.", "r²SCAN+rVV10 single point with band energies, 2 runs (54 atoms, 3×3×3 k-mesh): 16 s (bands at 46 k-points) and 26 s (bands at 85 k-points) on 16 vCPUs (AMD EPYC).", "Together these used 74 vCPU-minutes."]}}